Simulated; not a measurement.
{"material": "amorphous SiO₂/largely crystalline HfO₂ with an oxide layer of Sc", "family": "dipole layers between amorphous silica and largely crystalline hafnia", "design": {"dopant": "Sc", "codopant": null, "share": 50}, "added_cations_1e14_per_cm2": {"Sc": 7.26}, "method": "Learned potentials made this structure. NEP89 quenched the two films, and PET-MAD relaxed them, and then, with every mass set to 25 u, melted the middle of the stack at 5000 K, held it at 3200 K for 4.5 ps, cooled it to 1400 K in 9 ps and then to 100 K, and relaxed it. r²SCAN at 500 eV (PAW, Γ point, dipole correction) then relaxed it for up to 12 steps, towards 0.12 eV/Å. Atoms tagged 0 stayed where the potentials put them, and those tagged 2 moved as one body. The undoped stacks' and crystalline oxides' values were calculated beforehand in the DFT code, with the same PAW files. A threshold shift is the vacuum step of a blank, which is the same stack with a layer of HfO₂, less this stack's.", "check_against_measurements": "This method missed its check: for six elements, differences between mean shifts were 0.32 V off, where 0.25 was allowed and predicting no change gives 0.44. That supports a large change's direction, and not its size. The other quantities are unchecked. Measured with Sc alone, in other stacks: −0.05 V for a whole film of its oxide, with fixed charge taken out (Adachi et al., ECS Transactions 11(4), 157, 2007).", "limits": "There is no silicon channel, gate metal or fixed charge, and the layer was put at the interface by hand. The potentials have no explicit long-range electrostatics. PET-MAD's energies favour large dipoles more than r²SCAN's do, so it probably exaggerates differences between layers. The slab's free faces can set its gap. The melt's height is fixed by an assumed volume for each oxide, which the added thickness mostly repeats.", "note": "This is one small glass. Its step scatters from glass to glass by 0.6 to 1.2 V, depending on the layer, so only the mean of many is a prediction. A state's shares are as the DFT code divides it among the atoms, and another division would give other shares.", "zero_of_the_shifts": "The blank only adds HfO₂ to HfO₂, which should shift nothing, yet its vacuum step lies 0.26 ± 0.05 V from that of the stack with no layer, for an unknown cause. So the zero of these shifts is unsure by about that much, and those from the blank were mostly more negative than the measured ones. This layer's mean shift is negative from the blank and positive from the stack with no layer, so the calculation doesn't show which way it moves a threshold.", "threshold_shift_of_all_cells_V": {"mean": -0.062, "standard_error": 0.065, "cells": 127, "mean_from_the_stack_with_no_layer": 0.209}, "r2SCAN": {"vacuum_step_hafnia_less_silica_eV": -1.2, "slab_gap_eV": 4.235, "highest_filled_state_shares": {"Si": 0.0, "O": 0.94, "Hf": 0.02, "Sc": 0.04}, "lowest_empty_state_shares": {"Si": 0.0, "O": 0.39, "Hf": 0.6, "Sc": 0.01}, "threshold_shift_V": -0.595, "largest_force_left_eV_per_angstrom": 0.06, "dopants": {"Sc": {"effective_coordination_number": 4.81, "oxygen_bond_angstrom": 2.071, "share_of_its_oxygens_on_Si": 0.16, "share_of_its_oxygens_on_Hf": 0.72}}, "Si_O_Si_bridges": 46, "oxygens_on_one_Si": 4, "O_O_bonds": 0}, "structure_from_the_learned_potentials": {"cell_angstrom": [10.5, 10.5, 29.0], "elements": "Si O O Si O O Si O O O O O O O O O O O Si Si O Si O O O O Si Si O O Si O O Si Si O Si O Si Si O O O O Si Si O O O O O O O Si Si O O O Si Si Si O O Si O O O Si O O O Si O O O O Hf O O O O Hf O O O O Hf O O O O O O Hf O Hf O O Hf O O O O Hf Hf Hf Hf Hf O Hf Hf Hf Hf O Hf Hf Hf O Hf O O O O Hf O Hf O O O O O O O O O O Hf O O Hf O Hf O O O Sc O Sc Sc O Sc O O O Sc O Sc Sc O O O O Sc O", "tags": "00100110100011011001000010011011101100100111100001101101110010010111010111121121111211222212122221221222112121112122112211122111221212221122211211111111111111111111", "positions_angstrom": [[9.808, 4.388, 6.195], [6.827, 3.411, 7.989], [9.564, 6.725, 12.453], [0.954, 9.727, 6.642], [6.502, 7.398, 5.646], [4.888, 6.664, 10.068], [2.988, 4.493, 9.333], [2.878, 5.903, 8.551], [8.632, 7.477, 9.987], [0.759, 0.532, 5.657], [5.803, 4.938, 6.198], [9.678, 7.114, 7.65], [5.275, 5.475, 12.443], [5.267, 4.61, 15.586], [9.866, 4.404, 7.81], [3.047, 8.348, 9.434], [9.62, 1.154, 11.924], [4.779, 7.23, 7.484], [6.358, 0.833, 6.63], [8.602, 0.051, 11.336], [8.28, 4.0, 5.801], [10.03, 7.358, 6.087], [0.396, 3.266, 5.702], [7.738, 0.859, 7.529], [6.428, 4.355, 10.412], [0.888, 8.255, 5.961], [6.811, 3.658, 6.392], [9.902, 6.934, 10.903], [2.39, 9.757, 11.571], [4.859, 0.7, 7.346], [0.034, 4.223, 9.268], [3.112, 7.23, 11.854], [5.887, 2.78, 12.4], [3.263, 0.778, 7.781], [5.834, 3.367, 9.253], [3.252, 4.779, 10.922], [3.914, 7.117, 8.827], [10.159, 9.804, 7.664], [5.789, 1.448, 11.469], [6.037, 6.415, 6.842], [4.265, 3.652, 8.808], [10.329, 3.399, 12.766], [5.859, 1.886, 9.906], [1.592, 3.786, 9.076], [4.158, 6.051, 11.401], [0.844, 1.93, 6.507], [7.196, 6.24, 8.0], [6.655, 10.052, 5.649], [10.175, 5.834, 5.52], [4.273, 0.891, 11.763], [10.36, 5.551, 10.156], [2.39, 1.992, 7.07], [0.731, 7.894, 10.737], [2.832, 0.762, 10.994], [7.415, 8.677, 6.044], [1.664, 1.818, 11.427], [10.004, 2.995, 10.186], [3.091, 0.848, 9.403], [9.21, 0.554, 8.176], [8.287, 7.394, 8.419], [0.103, 2.338, 11.549], [6.299, 2.237, 5.786], [8.869, 8.301, 5.399], [2.277, 8.263, 10.878], [10.222, 1.77, 7.707], [7.8, 4.508, 12.79], [9.02, 9.25, 12.151], [6.355, 4.286, 12.043], [7.6, 8.695, 7.686], [8.875, 0.192, 9.72], [2.43, 9.941, 7.31], [8.917, 3.509, 13.592], [7.963, 4.845, 17.778], [6.187, 5.536, 19.949], [10.398, 3.063, 18.74], [6.25, 9.121, 23.589], [4.761, 1.31, 16.003], [2.781, 5.598, 19.871], [2.752, 9.124, 23.591], [4.674, 0.518, 17.944], [4.45, 8.483, 18.921], [1.223, 6.993, 16.018], [1.365, 3.338, 16.026], [4.497, 6.718, 21.587], [6.046, 0.41, 14.86], [2.913, 5.961, 15.479], [4.495, 2.72, 23.163], [9.748, 6.682, 23.548], [0.998, 9.443, 21.778], [2.748, 3.869, 23.601], [1.395, 0.614, 17.654], [6.246, 1.427, 23.534], [6.593, 2.405, 16.42], [2.749, 0.058, 22.058], [0.991, 1.472, 21.578], [6.25, 0.058, 22.061], [4.494, 1.468, 21.578], [0.927, 0.092, 14.218], [9.75, 0.062, 22.064], [9.75, 9.126, 23.596], [9.822, 5.472, 19.97], [4.5, 9.441, 21.772], [7.999, 1.471, 21.582], [4.5, 7.974, 23.168], [0.935, 1.416, 19.395], [7.771, 1.336, 19.406], [0.996, 2.72, 23.168], [3.269, 4.034, 15.922], [6.243, 3.869, 23.591], [1.049, 4.684, 19.272], [8.009, 6.135, 19.352], [8.01, 1.043, 15.61], [8.001, 7.974, 23.169], [9.837, 7.303, 15.324], [6.247, 5.309, 22.067], [2.747, 5.31, 22.074], [6.106, 4.078, 17.406], [7.53, 7.903, 18.799], [0.999, 7.976, 23.173], [9.747, 1.43, 23.539], [3.194, 10.426, 15.85], [7.625, 0.285, 17.697], [9.745, 1.821, 16.266], [9.749, 5.312, 22.074], [8.002, 6.72, 21.586], [4.454, 6.588, 19.422], [2.407, 2.944, 19.525], [6.375, 0.09, 19.968], [7.999, 4.194, 21.781], [8.003, 9.443, 21.776], [3.519, 2.384, 14.88], [2.749, 6.681, 23.544], [9.65, 0.549, 19.89], [2.744, 1.427, 23.529], [0.998, 4.196, 21.786], [6.252, 6.678, 23.539], [6.257, 9.29, 18.208], [0.736, 5.421, 17.477], [4.494, 4.191, 21.776], [7.997, 2.723, 23.168], [9.746, 3.871, 23.6], [4.213, 1.918, 19.402], [2.788, 0.353, 19.855], [0.995, 6.723, 21.59], [8.215, 2.153, 13.974], [8.615, 6.285, 14.149], [6.83, 6.938, 14.557], [10.018, 3.757, 16.709], [6.454, 8.939, 14.57], [1.891, 8.163, 17.373], [10.111, 9.068, 13.903], [1.52, 8.087, 14.326], [4.513, 8.334, 14.223], [4.153, 3.066, 17.515], [2.908, 9.739, 17.883], [8.437, 9.728, 14.892], [2.851, 9.424, 14.055], [1.289, 1.283, 15.723], [9.226, 4.447, 14.898], [5.851, 8.521, 16.462], [4.97, 5.902, 17.65], [6.205, 2.718, 19.185], [5.008, 6.697, 15.538], [6.998, 0.387, 11.682]]}, "structure_after_r2SCAN": {"cell_angstrom": [10.5, 10.5, 29.0], "elements": "Si O O Si O O Si O O O O O O O O O O O Si Si O Si O O O O Si Si O O Si O O Si Si O Si O Si Si O O O O Si Si O O O O O O O Si Si O O O Si Si Si O O Si O O O Si O O O Si O O O O Hf O O O O Hf O O O O Hf O O O O O O Hf O Hf O O Hf O O O O Hf Hf Hf Hf Hf O Hf Hf Hf Hf O Hf Hf Hf O Hf O O O O Hf O Hf O O O O O O O O O O Hf O O Hf O Hf O O O Sc O Sc Sc O Sc O O O Sc O Sc Sc O O O O Sc O", "tags": "00100110100011011001000010011011101100100111100001101101110010010111010111121121111211222212122221221222112121112122112211122111221212221122211211111111111111111111", "positions_angstrom": [[9.808, 4.388, 6.195], [6.827, 3.411, 7.989], [9.744, 6.744, 12.353], [0.954, 9.727, 6.642], [6.502, 7.398, 5.646], [4.878, 6.686, 10.065], [2.988, 4.493, 9.33], [2.878, 5.903, 8.551], [8.656, 7.475, 9.976], [0.759, 0.532, 5.657], [5.803, 4.938, 6.198], [9.678, 7.114, 7.65], [5.247, 5.581, 12.419], [5.382, 5.202, 15.323], [9.866, 4.404, 7.81], [3.077, 8.382, 9.405], [9.662, 1.175, 11.915], [4.779, 7.23, 7.484], [6.358, 0.833, 6.63], [8.565, 0.124, 11.34], [8.28, 4.0, 5.801], [10.03, 7.358, 6.087], [0.396, 3.266, 5.702], [7.738, 0.859, 7.529], [6.399, 4.446, 10.352], [0.888, 8.255, 5.961], [6.811, 3.658, 6.392], [9.996, 6.972, 10.812], [2.413, 9.855, 11.5], [4.859, 0.7, 7.346], [0.062, 4.234, 9.245], [3.06, 7.272, 11.81], [5.916, 2.941, 12.38], [3.263, 0.778, 7.781], [5.832, 3.4, 9.247], [3.241, 4.8, 10.915], [3.914, 7.117, 8.827], [10.159, 9.804, 7.664], [5.778, 1.58, 11.516], [6.037, 6.415, 6.842], [4.265, 3.652, 8.808], [10.403, 3.574, 12.638], [5.867, 1.937, 9.938], [1.607, 3.756, 9.055], [4.113, 6.101, 11.385], [0.844, 1.93, 6.507], [7.196, 6.24, 8.0], [6.655, 10.052, 5.649], [10.175, 5.834, 5.52], [4.241, 1.038, 11.808], [10.488, 5.605, 10.071], [2.39, 1.992, 7.07], [0.736, 8.037, 10.616], [2.841, 0.864, 10.96], [7.415, 8.677, 6.044], [1.664, 1.906, 11.355], [9.968, 3.028, 10.154], [3.139, 0.892, 9.391], [9.21, 0.554, 8.176], [8.287, 7.394, 8.419], [0.103, 2.405, 11.52], [6.299, 2.237, 5.786], [8.869, 8.301, 5.399], [2.287, 8.342, 10.839], [10.222, 1.77, 7.707], [7.826, 4.802, 12.595], [8.892, 9.314, 12.187], [6.359, 4.448, 11.982], [7.6, 8.695, 7.686], [8.843, 0.218, 9.728], [2.43, 9.941, 7.31], [8.984, 3.891, 13.402], [8.02, 5.47, 17.495], [6.254, 6.215, 19.669], [10.453, 3.656, 18.482], [6.31, 9.826, 23.297], [4.862, 1.884, 15.707], [2.83, 6.247, 19.592], [2.812, 9.828, 23.299], [4.763, 1.107, 17.657], [4.552, 9.106, 18.66], [1.352, 7.484, 15.755], [1.494, 3.802, 15.783], [4.556, 7.423, 21.295], [6.143, 0.911, 14.631], [3.009, 6.484, 15.151], [4.554, 3.425, 22.871], [9.808, 7.387, 23.256], [1.058, 10.147, 21.486], [2.808, 4.574, 23.309], [1.402, 1.073, 17.434], [6.306, 2.132, 23.242], [6.678, 2.966, 16.169], [2.808, 0.762, 21.766], [1.05, 2.177, 21.286], [6.31, 0.763, 21.769], [4.554, 2.172, 21.285], [1.006, 0.572, 14.025], [9.809, 0.767, 21.772], [9.81, 9.83, 23.304], [9.894, 6.11, 19.671], [4.559, 10.145, 21.48], [8.058, 2.176, 21.29], [4.56, 8.679, 22.876], [1.007, 2.014, 19.118], [7.838, 1.988, 19.138], [1.056, 3.425, 22.876], [3.375, 4.562, 15.573], [6.303, 4.574, 23.299], [1.133, 5.272, 19.021], [8.081, 6.769, 19.06], [8.081, 1.534, 15.447], [8.061, 8.679, 22.876], [9.924, 7.787, 15.11], [6.306, 6.014, 21.775], [2.807, 6.014, 21.781], [6.184, 4.675, 17.116], [7.66, 8.545, 18.506], [1.059, 8.681, 22.881], [9.806, 2.134, 23.246], [3.252, 11.042, 15.613], [7.714, 0.882, 17.47], [9.83, 2.349, 16.04], [9.808, 6.017, 21.782], [8.062, 7.425, 21.294], [4.512, 7.214, 19.132], [2.48, 3.558, 19.204], [6.418, 0.767, 19.686], [8.059, 4.899, 21.489], [8.062, 10.148, 21.484], [3.745, 2.987, 14.502], [2.808, 7.386, 23.252], [9.711, 1.194, 19.626], [2.804, 2.132, 23.237], [1.057, 4.9, 21.494], [6.311, 7.383, 23.246], [6.343, 9.884, 17.92], [0.861, 5.943, 17.189], [4.554, 4.896, 21.484], [8.056, 3.428, 22.876], [9.806, 4.576, 23.308], [4.306, 2.525, 19.092], [2.872, 0.99, 19.576], [1.054, 7.428, 21.298], [8.269, 2.54, 13.759], [8.672, 6.72, 13.998], [6.9, 7.471, 14.301], [10.153, 4.28, 16.467], [6.597, 9.47, 14.225], [2.125, 8.668, 17.04], [10.188, 9.538, 13.815], [1.587, 8.578, 14.061], [4.606, 8.884, 13.96], [4.229, 3.628, 17.193], [3.013, 10.315, 17.618], [8.531, 10.222, 14.784], [2.928, 9.941, 13.877], [1.312, 1.771, 15.526], [9.298, 4.87, 14.671], [5.959, 9.092, 16.19], [5.026, 6.492, 17.384], [6.266, 3.363, 18.907], [5.085, 7.289, 15.285], [6.972, 0.492, 11.754]]}, "run_times": ["melt and quench of 2 cells with the learned potential PET-MAD, 64 runs (164 atoms): 3,988 to 5,623 s each on 4 vCPUs (AMD EPYC).", "r²SCAN relaxation, 127 runs (164 atoms): 100 to 1,087 s each on 16 vCPUs (AMD EPYC, Intel Xeon).", "HSE06 single point, 4 runs (164 atoms): 388 to 533 s each on 16 vCPUs (AMD EPYC)."]}